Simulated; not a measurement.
{"formula": "RhAs2", "space_group": "P2_1/c", "property": "dielectric response", "method": {"name": "r²SCAN perturbation theory, at 0 K", "program": "our DFT code", "known_error": "In our tests against measurements, in r²SCAN, electronic permittivities over 5, in transition metals' compounds, were typically 16% too high (12 crystals), and static ones from 20 to 40 were 16% off (20, mostly measured at room temperature)."}, "notes": ["In our tests on crystals that have gaps under 1.5 eV and no Pb or Bi, the electronic permittivity was up to 40% off.", "The indices and the reflectance, at normal incidence, hold well below the gap and above the vibrations, and the polarisability is by Clausius and Mossotti's relation. A single permittivity is a mean over directions, and the single index and the reflectance follow from the mean electronic permittivity. The principal indices are listed lowest first, and the birefringence is their spread.", "Tensors have x along a and y in the plane of a and b, and a Born tensor is that of the atom at its site's listed position, with a row for each direction of the field. An element's sites are numbered in the structure's order.", "The listed frequencies are harmonic, at Γ and transverse, with each degenerate set given once. Stability away from Γ wasn't calculated."], "caution": "Some of these results are doubtful; see the notes after them.", "values": {"static_permittivity": 32.1, "electronic_permittivity": 24.7, "ionic_permittivity": 7.42, "refractive_index": 4.97, "principal_refractive_indices": [4.801, 4.924, 5.183], "birefringence": 0.382, "reflectance_below_the_gap": 0.442, "electronic_polarisability_Å3_per_formula_unit": 11.1, "static_permittivity_tensor": [[31.3, 0, 0.9], [0, 33.4, 0], [0.9, 0, 31.7]], "electronic_permittivity_tensor": [[24.2, 0, -0.1], [0, 26.9, 0], [-0.1, 0, 23.1]], "born_charges_e": [{"site": "Rh", "mean": -4.86, "tensor": [[-4.83, -0.35, -0.65], [-0.53, -4.26, 0.38], [-0.13, 0.3, -5.49]]}, {"site": "As1", "mean": 2.62, "tensor": [[2.93, -0.48, 0.01], [-0.27, 2.11, 0.17], [0.25, 0.03, 2.82]]}, {"site": "As2", "mean": 2.24, "tensor": [[1.9, 0.49, 0.64], [0.69, 2.15, -0.64], [-0.11, -0.2, 2.67]]}], "infrared_active_frequencies_cm-1": [134, 139, 179, 187, 207, 209, 210, 222, 223, 236, 241, 254, 255, 284, 289], "permittivity_that_each_adds": [0.0, 0.91, 0.61, 0.04, 0.65, 0.04, 0.0, 0.27, 0.96, 2.24, 0.41, 0.09, 0.06, 0.69, 0.44], "other_optical_frequencies_cm-1": [103, 104, 132, 135, 166, 178, 185, 188, 218, 223, 230, 238, 240, 251, 254, 272, 274, 295], "highest_polar_longitudinal_frequency_cm-1": 298}, "structure": {"cell": {"a": 6.092, "b": 6.106, "c": 6.178, "beta": 114.17}, "sites": [["Rh", "4e", 0.2278, 0.0009, 0.2114], ["As", "4e", 0.1614, 0.1291, 0.8182], ["As", "4e", 0.3434, 0.6274, 0.1311]], "relaxed_in": "r²SCAN", "starting_structure": "a calculated one from the Materials Project"}, "ground_state": {"method": "r²SCAN", "program": "our DFT code", "energy_above_hull_meV_per_atom": 0, "magnetic_order": "none"}, "notes_on_the_results": {"notes": ["The k-mesh may be coarse for the vibrations. It wasn't refined further, since a small error in their forces would change the static permittivity by under 4%.", "The least direct gap is only 0.54 eV in r²SCAN, whose gaps are usually too narrow, so the electronic permittivity and the figures that follow from it may be too large. In our tests r²SCAN's ε∞ was 7% above measurement in GaAs, but 29% in Cu₂O, whose band edge has d states.", "Of the 7.42 that the ions add to the mean permittivity, 2.24 comes from the vibration at 236 cm⁻¹ (kinetic energy 53% Rh and 47% As), 0.96 from that at 223 cm⁻¹ (70% As and 30% Rh) and 0.91 from that at 139 cm⁻¹ (75% As and 25% Rh). The polar vibrations' mean frequency, weighted by what each adds and taken over inverse squares, is 208 cm⁻¹.", "The lowest optical vibration's kinetic energy is 74% As and 26% Rh, and the highest one's 92% As.", "The structure's symmetry forbids piezoelectricity.", "The remaining notes are on the crystal's structure and ground state.", "An estimate puts this formula's other structure higher. It rests on a stored DFT result in ABINIT's r²SCAN, shifted by a fit to the scale of our DFT code's r²SCAN. Only the shift depends on a structure that a learned potential relaxed.", "In r²SCAN, a gap as narrow as this crystal's is often half the real one, or less."]}, "run_times": {"this_property": ["Our DFT code, r²SCAN DFPT Γ-point phonons, permittivity and Born charges with their ground state (12 atoms, 180 k-points, further k-points of its own for the field's response): 12 s on one H100 GPU."]}}